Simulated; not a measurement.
{"formula": "LaAmO4", "space_group": "R-3m", "property": "optical response and colour of a metal", "method": {"name": "r²SCAN", "program": "dft", "known_error": "In our tests on 21 metals, its reflectance near 633 nm missed the measured one by 4 percentage points in the median, but by 19 to 28 in copper, TiN and AuAl₂, and in an earlier test by 38 in VN."}, "notes": ["The spectrum is that of independent particles, without local fields or spin–orbit coupling. The free electrons' damping isn't calculated, but taken as 0.1 eV. The transitions between bands are smeared by 0.1 eV, and their lifetimes, which would smooth peaks and dips, are left out.", "A reflectance is a flat surface's at normal incidence, and the colour is that of its mirror reflection in daylight. They and ε are means over polarisations. The film is free-standing and has that mean ε, and the sunlight is AM1.5G. The sphere is far smaller than the wavelength, and a value for a range is a mean over photon energy. The dip is the lowest clear local minimum from 390 to 750 nm, and its place is only rough.", "These are the figures of the magnetic order that is given, and can change much with that order. The plasma energy and colour can be far off if the moments are false. Correlation, which makes the electrons of a narrow f band heavier, is left out, so the real plasma energies are probably lower. r²SCAN misplaces the f levels of La and Am, so the transitions from or to them are unreliable.", "The lowest plasmon is taken as the first energy at which ε₁ rises through zero with an ε₂ under 2, or under 5 if that zero is sharp. The strongest peak of energy loss can lie far higher. Over 8 eV ε₁ often grazes zero, so the plasmon can be many eV wide, and another zero could have counted. Its energy hasn't been tested against measurement.", "The remaining notes are on the crystal's structure and ground state.", "Nearly all the compounds of Am from which the hull is built are copies of like elements' compounds, so a missing competing phase is likelier than usual.", "A partly filled 5f shell has several states in r²SCAN, and a calculation can end in one that is up to 0.1 eV per atom above the lowest, with another gap and another ranking of the magnetic orders. In our tests against measurement, r²SCAN bound trivalent americium too weakly, by about 0.8 eV for each Am atom, and tetravalent by 0.4. So it can make americium divalent where it really isn't.", "r²SCAN can give a metal moments that are too large, or that the real one lacks, and can choose the wrong order."], "caution": "The crystal's structure or ground state is in some doubt; see the notes after the results.", "structure": {"cell": {"a": 3.919, "c": 18.818}, "sites": [["La", "3a", 0, 0, 0], ["Am", "3b", 0, 0, 0.5], ["O", "6c", 0, 0, 0.1362], ["O", "6c", 0, 0, 0.3861]], "relaxed_in": "r²SCAN", "starting_structure": "a guess, made by putting other elements into another crystal's structure, with its cell estimated from like compounds, by learned potentials and a fit to DFT's volumes"}, "values": {"unscreened_plasma_energy_of_free_electrons_eV": 1.54, "least_unscreened_plasma_energy_over_polarisations_eV": 0.32, "polarisation_of_plasmon_and_onset": "across c", "lowest_plasmon_eV": 13.95, "interband_onset_eV": null, "reflectance_percent": {"450 nm": 17, "550 nm": 19, "633 nm": 23, "650 nm": 22}, "permittivity_at_633_nm": {"ε1": 4.8, "ε2": 4.4}, "dip_in_reflectance": {"wavelength_nm": 700, "reflectance_percent": 19}, "interband_ε2": {"0.5 eV": 9.9, "0.75 eV": 3.1, "1 eV": 5.3, "1.25 eV": 3.9, "1.5 eV": 6.1, "2 eV": 4.4, "3 eV": 2.6, "5 eV": 3.3}, "colour_CIELAB": {"L*": 51, "a*": 5, "b*": 5, "C*": 7}, "sunlight_absorbed_by_an_opaque_piece_percent": 77, "daylight_through_a_10_nm_film_percent": 70, "width_of_hyperbolic_range_eV": 0.0, "absorption_of_a_small_sphere_in_water_um2_per_um3": {"400 to 700 nm": 12, "700 to 1350 nm": 7.7}, "mean_interband_ε2_from_800_to_2500_nm": 5.3}, "ground_state": {"method": "r²SCAN", "program": "dft", "energy_above_hull_meV_per_atom": 0, "magnetic_order": "ferromagnetic"}, "notes_on_the_results": {"notes": ["The free electrons' plasma energy is 1.54 eV (1.9 across c and 0.3 along c). The plasmon is given for light polarised across c, where the crystal conducts best. That polarisation's ε₁ first rises through zero at 0.43 eV, but with an ε₂ of 16 that is too damped to count as a plasmon. The lowest zero that is sharp, or has little loss, is the plasmon at 13.95 eV.", "Up to 8 eV, the mean ε₂ of the transitions between bands has local peaks of 10 at 0.5 eV, 6.1 at 1.5 eV, 4.6 at 4.2 eV and 4.1 at 7.1 eV. For light polarised across c, the ε₂ of the transitions between bands is already over 1 at 0.3 eV, the lowest energy that is looked at, so no onset is given. A clear window, in which it stays under 1 just above the plasmon, is looked for only where the plasmon lies under 5 eV.", "At 633 nm, depending on the polarisation, it reflects 24% across c and 21% along c, a contrast of 4 points by the unrounded values.", "Between 0.5 and 5 eV, a small sphere of it in water absorbs with its most prominent peak at 4.90 eV, where its cross-section for each volume is 38 μm² per μm³ and ε is 1.8 + 3.5i for the polarisation that absorbs most. The sphere's plasmon needs ε₁ near −3.5 and a small ε₂.", "From 0.49 eV to 0.76 eV, ε₁ is negative for one polarisation and positive for another, and that is the widest of several such stretches. But to count as hyperbolic it has to be larger in size than ε₂ in both, and no such range is 0.05 eV wide. Within that stretch it comes nearest at 0.68 eV, where ε is −3.9 + 7.7i across c and 8.5 + 1.1i along c.", "The remaining notes are on the crystal's structure and ground state.", "The ground state's moments on americium are the spins alone, without the orbital moments that spin–orbit coupling brings. The real moments on americium, and their order, may be quite different, or they may vanish.", "r²SCAN puts the filled 5f levels of americium too high and the empty ones too low, which can close a gap, and then makes its magnetic order unreliable. Such salts are usually insulators, so the real crystal may well have a gap."]}, "run_times": {"this_property": ["r²SCAN single point with independent-particle optics (6 atoms, 1,350 k-points, 51 empty bands, k·p interpolation between the k-points, spin-polarised): 25 min on 4 vCPUs (Intel Xeon)."]}}